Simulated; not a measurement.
{"formula": "SrPbTeO6", "space_group": "P-31c", "property": "band gap", "method": {"name": "HSE06, without phonons or spin–orbit coupling, but for the values that name the coupling", "program": "dft", "known_error": "In our tests on 150 semiconductors to which it gave 1 to 4 eV, HSE06 missed the measured gap by 0.3 eV on average, and was up to about 1 eV too narrow in ionic ones."}, "notes": ["HSE06's band edges were sought on its k-mesh, at points where the ground state's bands lie at or near their edges, and where its own levels pointed to a narrower gap. So a place that symmetry doesn't fix is usually taken from those bands, and is only rough.", "The change that spin–orbit coupling makes to the gap is from HSE06 made self-consistent with it.", "Coordinates of k are in the reciprocal axes of the conventional cell."], "values": {"band_gap_eV": 3.33, "gap_type": "indirect", "valence_top_at": "near k = (0.34, 0.32, 0.5)", "conduction_bottom_at": "Γ", "least_direct_gap_eV": 3.39, "least_direct_gap_at": "Γ", "band_gap_with_spin_orbit_eV": 3.35, "least_direct_gap_with_spin_orbit_eV": 3.4}, "structure": {"cell": {"a": 5.466, "c": 10.595}, "sites": [["Sr", "2b", 0, 0, 0], ["Pb", "2c", "1/3", "2/3", 0.25], ["Te", "2d", "2/3", "1/3", 0.25], ["O", "12i", 0.0326, 0.3882, 0.6447]], "relaxed_in": "r²SCAN", "starting_structure": "a calculated one from the Alexandria database"}, "ground_state": {"method": "r²SCAN", "program": "dft", "energy_above_hull_meV_per_atom": 0, "band_gap_eV": 2.31, "band_gap_with_spin_orbit_eV": 2.33, "magnetic_order": "none"}, "run_times": {"this_property": ["HSE06 single point with band energies, 2 runs (18 atoms): 18 s (18 k-points, bands at 1 k-point) and 45 s (48 k-points, bands at 3 k-points) on 16 vCPUs (Intel Xeon).", "HSE06+SOC single point with band energies (18 atoms, 18 k-points, bands at 1 k-point): 3.1 min on 16 vCPUs (Intel Xeon).", "Together these used 67 vCPU-minutes."]}}